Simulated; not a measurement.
{"formula": "V2CoRh", "space_group": "P4/mmm", "property": "Bader charges", "method": {"name": "r²SCAN, with Bader's analysis of the density", "program": "our DFT code", "known_error": "In our tests on over 100 crystals, our DFT code's and VASP's mean charges of an element differed by 0.01 e in the median, and by about 0.3 e at most, in perchlorates, where our DFT code's match a calculation with all the electrons."}, "notes": ["A Bader charge is not an oxidation state: in a salt it's usually smaller, and in an alloy it also counts how the atoms share the space.", "Our own script averages the atoms' charges, and gives any maximum of the density on a bond between two like atoms of a non-metal or metalloid to those atoms.", "Electrons between the atoms, as in an electride, count as an atom's unless the density has a maximum there.", "The remaining notes are on the crystal's structure and ground state.", "r²SCAN puts the magnetic metals Cr, Fe and Co too low in energy beside many of their compounds, so one that has been made can seem unstable, most of all where that element is among its competing phases.", "r²SCAN can give a metal moments that are too large, or that the real one lacks, and can choose the wrong order."], "structure": {"cell": {"a": 3.774, "c": 3.535}, "sites": [["V", "2e", 0, 0.5, 0.5], ["Co", "1a", 0, 0, 0], ["Rh", "1c", 0.5, 0.5, 0]], "relaxed_in": "r²SCAN", "starting_structure": "a calculated one from the Alexandria database"}, "values": {"mean_charges_e": {"V": 0.93, "Co": -0.59, "Rh": -1.28}, "mean_basin_volumes_Å3": {"V": 10.0, "Co": 13.0, "Rh": 17.4}}, "ground_state": {"method": "r²SCAN", "program": "our DFT code", "energy_above_hull_meV_per_atom": 87, "magnetic_order": "antiferromagnetic"}, "run_times": {"this_property": ["Our DFT code, r²SCAN single point with Bader charges (8 atoms, 810 k-points, spin-polarised): 57 s on 4 vCPUs (AMD EPYC)."]}}